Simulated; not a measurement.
{"formula": "RbLiCo2Br8", "space_group": "P-1", "property": "relaxed structure and formation energy", "method": {"name": "r²SCAN+U+rVV10 (U = 2.3 eV on Co)", "program": "dft", "known_error": "On oxides and halides with a U in our tests, it missed measured formation enthalpies by 0.03 eV per atom and volumes by 2% on average. Its competing phases and elements may have used any of our builds. Put on one zero, their energies agreed within 0.13 meV per atom in nine of ten, but about one magnetic run in fifty ended in another state."}, "notes": ["A learned potential took the relaxation's first steps, and DFT finished it. No distortion of lower symmetry was looked for, except any that an order of spins or orbitals brings, so the crystal may be unstable against one.", "The hull is built from a list of measured and predicted phases of these elements, in the same method. Most of those were relaxed by a learned potential and then loosely by DFT, which in a few left the potential's cell as it was.", "The energies of the metals with a U, and of O₂, F₂ and Cl₂, each have a shift that is fitted to measured formation enthalpies.", "A label such as Br1 counts that element's sites, in the structure's order.", "The formation energy is relative to bcc Rb, bcc Li, Co's fitted energy and solid Br₂.", "Our list of phases has no other structure of this formula, so none was compared.", "Its gap is called direct or indirect in the zone of the magnetic cell, which is twice as large as the crystal's primitive cell and folds its bands.", "In our tests on five chlorides and bromides, the gap in r²SCAN with a U was up to 1.5 eV too narrow.", "r²SCAN+U+rVV10 can choose the wrong magnetic order, or give one to a crystal that really has none.", "With a U, an order of the d orbitals can distort a crystal far more than it really does."], "caution": "Some of these results are doubtful; see the notes after them.", "structure": {"cell": {"a": 6.472, "b": 6.614, "c": 9.934, "alpha": 91.54, "beta": 106.73, "gamma": 118.9}, "sites": [["Rb", "1a", 0, 0, 0], ["Li", "1g", 0, 0.5, 0.5], ["Co", "2i", 0.4947, 0.2486, 0.746], ["Br", "2i", 0.1036, 0.2188, 0.6712], ["Br", "2i", 0.223, 0.4305, 0.3257], ["Br", "2i", 0.3369, 0.6758, 0.0053], ["Br", "2i", 0.4439, 0.8863, 0.6699]], "relaxed_in": "r²SCAN+U+rVV10 (U = 2.3 eV on Co)", "before_relaxation": {"source": "a calculated one from the Alexandria database", "space_group": "R-3", "cell": {"a": 6.775, "c": 29.247}, "sites": [["Rb", "3a", 0, 0, 0], ["Li", "3b", 0, 0, 0.5], ["Co", "6c", 0, 0, 0.2475], ["Br", "6c", 0, 0, 0.3271], ["Br", "18f", 0.0023, 0.3288, 0.223]]}}, "values": {"formation_energy_eV_per_atom": -0.846, "energy_above_hull_meV_per_atom": 137, "band_gap_eV": 0.91, "gap_is_direct": false, "least_direct_gap_eV": 0.94, "density_g_per_cm3": 4.04, "volume_Å3_per_atom": 29.12, "magnetic_order": "antiferromagnetic", "kind_of_order_is_decided_in_this_method": true, "net_moment_μB_per_formula_unit": 0.0, "dimensions_of_bonding": 3, "is_polar": false, "nearest_neighbours_Å": {"Co–Br": 2.32, "Li–Br": 2.71, "Rb–Br": 3.67}, "neighbours": {"Rb": "12 Br at 3.67 to 3.90 Å [RbBr₁₂ cuboctahedron]", "Li": "6 Br (2 at 2.71 and 4 at 2.74 Å) [LiBr₆ octahedron]", "Co": "4 Br (1 at 2.32 and 3 at 2.33 Å) [CoBr₄ tetrahedron, angles 105 to 116°]", "Br1, Br2 and Br4": "1 Co at 2.33 Å, 1 Li at 2.71 to 2.74 Å and 1 Rb at 3.67 to 3.84 Å", "Br3": "1 Co at 2.32 Å and 3 Rb (1 at 3.72, 1 at 3.78 and 1 at 3.90 Å)"}, "lowest_mixture_of_other_formulas": [{"formula": "CoBr2", "space_group": "P-3m1", "share_of_atoms": 0.5, "formation_energy_eV_per_atom": -0.679, "structure_is_from": "the Materials Project"}, {"formula": "RbBr3", "space_group": "Pnma", "share_of_atoms": 0.333, "formation_energy_eV_per_atom": -1.063, "structure_is_by_analogy": true}, {"formula": "LiBr", "space_group": "Fm-3m", "share_of_atoms": 0.167, "formation_energy_eV_per_atom": -1.736, "structure_is_from": "the Materials Project"}], "energy_above_that_mixture_meV_per_atom": 137}, "notes_on_the_results": {"notes": ["The crystal's relaxation began in space group R-3 with 12 atoms in the primitive cell, and didn't keep that symmetry.", "Through its 6 Br, Li shares corners with 6 Co. Through its 4 Br, Co shares corners with 3 Li. That count leaves out Rb.", "Occupations of the d shells' natural orbitals, out of 1 for each spin, with U = 2.3 eV on Co: Co, majority 1.00 × 5 and minority 0.99, 0.54, 0.24, 0.22, 0.21.", "The electrons with a U may settle in several states, and this is the lowest that a search found in this cell. The orbitals with a U have less symmetry than the starting structure, and the atoms were free to follow."]}, "run_times": {"relaxation_and_ground_state": ["The learned potential PET-OMat, first guess at the structure, which DFT may not use (12 atoms): 8 s on 4 vCPUs (AMD EPYC).", "r²SCAN+U+rVV10 single point (12 atoms, 32 k-points, spin-polarised): 2.0 min on 4 vCPUs (Intel Xeon).", "r²SCAN+U+rVV10 search for the lowest filling of the orbitals, 2 runs (12 atoms, spin-polarised, light settings): 12 min (16 k-points) and 14 min (12 k-points) on 4 vCPUs (Intel Xeon).", "r²SCAN+U+rVV10 search for the lowest filling of the orbitals (24 atoms, 8 k-points, spin-polarised, light settings): 3.0 min on 16 vCPUs (Intel Xeon).", "r²SCAN+U+rVV10 single point, 3 runs (12 atoms, 32 k-points, spin-polarised): 65 s to 2.0 min each on 4 vCPUs (Intel Xeon), summing to 4.8 min.", "r²SCAN+U+rVV10 single point, 26 runs: from 9 s (12 atoms, 48 k-points, light settings) to 62 s (12 atoms, 144 k-points, spin-polarised) on 16 vCPUs (Intel Xeon), summing to 14 min.", "r²SCAN+U+rVV10 relaxation, 6 runs (spin-polarised): from 66 s (12 atoms, 140 k-points, 2 steps) to 4.3 min (24 atoms, 60 k-points, 9 steps) on 16 vCPUs (Intel Xeon), summing to 14 min.", "r²SCAN+U+rVV10 single point with band energies, 2 runs (24 atoms, 60 k-points, spin-polarised): 2.5 min (bands at 46 k-points) and 4.0 min (bands at 140 k-points) on 16 vCPUs (Intel Xeon).", "Together these used 12 vCPU-hours."]}}